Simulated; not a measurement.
{"formula": "MgTiPtZn", "space_group": "F-43m", "property": "elastic stiffness", "method": {"name": "r²SCAN, from the stresses under strains of about 1% with the atoms relaxed, at 0 K", "program": "dft", "known_error": "In our tests of r²SCAN on semiconductors and insulators without moments, the bulk modulus was typically 6% from the measured one (167 crystals), and the shear modulus 4%, mostly too high (57)."}, "notes": ["The constants are the independent ones, in Voigt's notation.", "The first three moduli are a polycrystal's, as Hill's means of Reuss's and Voigt's bounds, and they give the sound speeds and the Debye temperature. The hydrostatic bulk modulus is a single crystal's, in the limit of zero pressure. The minimum conductivity is Cahill's estimate of what vibrations alone would carry in the same solid fully disordered, at high temperature, and isn't the crystal's.", "An elastically stable crystal can still have unstable vibrations.", "The values leave out spin–orbit coupling.", "The remaining notes are on the crystal's structure and ground state.", "In an intermetallic compound, boride, carbide or silicide of a transition metal, the gap in r²SCAN can be too wide as well as too narrow."], "caution": "Some of these results are doubtful; see the notes after them.", "values": {"bulk_modulus_GPa": 140, "shear_modulus_GPa": 56.5, "young_modulus_GPa": 150, "poisson_ratio": 0.32, "elastically_stable": true, "elastic_constants_GPa": {"C11": 166, "C12": 128, "C44": 112}, "density_g_per_cm3": 9.12, "hydrostatic_bulk_modulus_GPa": 140, "bulk_modulus_bounds_GPa": [140, 140], "shear_modulus_bounds_GPa": [38.1, 74.9], "universal_anisotropy_index": 4.8, "bulk_over_shear_modulus": 2.49, "young_moduli_along_x_y_z_GPa": [55.0, 55.0, 55.0], "linear_compressibilities_along_x_y_z_per_TPa": [2.37, 2.37, 2.37], "longitudinal_sound_speed_km_per_s": 4.87, "transverse_sound_speed_km_per_s": 2.49, "mean_sound_speed_km_per_s": 2.79, "debye_temperature_K": 336, "minimum_lattice_thermal_conductivity_W_per_m_K": 0.89}, "structure": {"cell": {"a": 6.234}, "sites": [["Mg", "4a", 0, 0, 0], ["Ti", "4c", 0.25, 0.25, 0.25], ["Pt", "4b", 0.5, 0.5, 0.5], ["Zn", "4d", 0.75, 0.75, 0.75]], "relaxed_in": "r²SCAN", "starting_structure": "a calculated one from the Open Quantum Materials Database"}, "ground_state": {"method": "r²SCAN", "program": "dft", "energy_above_hull_meV_per_atom": 64, "magnetic_order": "none"}, "notes_on_the_results": {"notes": ["The crystal is so anisotropic that its polycrystal's shear modulus, and what follows from that, is only a rough guide."]}, "run_times": {"this_property": ["r²SCAN relaxation in a fixed cell for the elastic constants, 2 runs (4 atoms, 1,024 k-points, 4 steps): 31 to 36 s each on 4 vCPUs (Intel Xeon)."]}}